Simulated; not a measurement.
{"formula": "Y3Pd2Al4", "space_group": "C2/m", "property": "plasma frequency and Fermi velocity", "method": {"name": "r²SCAN", "program": "The DFT code and BoltzTraP2 26.3.1", "known_error": "In our tests on 28 metals, its plasma frequencies missed the measured ones by 13% in the median and were mostly too high, most of all in the magnets Fe and FeSn, at 1.7 and 2.6 times the measured."}, "notes": ["BoltzTraP2 interpolated the bands from 2235 irreducible k-points. The sums over the Fermi surface are at 300 K, without spin–orbit coupling. The plasma frequency is Drude's, unscreened. All electrons are taken to have one mean free path λ, which isn't calculated. Correlations that make electrons heavier are left out."], "structure": {"cell": {"a": 10.717, "b": 4.442, "c": 8.558, "beta": 113.56}, "sites": [["Y", "2a", 0, 0, 0], ["Y", "4i", 0.3188, 0, 0.3574], ["Pd", "4i", 0.4069, 0, 0.7362], ["Al", "4i", 0.0189, 0, 0.3563], ["Al", "4i", 0.2622, 0, 0.9193]], "relaxed_in": "r²SCAN", "starting_structure": "a calculated one from the Alexandria database"}, "values": {"plasma_frequency_eV": 2.77, "rms_fermi_velocity_1e5_m_per_s": 4.07, "resistivity_times_mean_free_path_1e-16_ohm_m2": 28.4, "lowest_plasma_frequency_eV": 2.14, "highest_plasma_frequency_eV": 3.61, "resistivity_times_mean_free_path_along_best_axis_1e-16_ohm_m2": 18.6, "resistivity_times_mean_free_path_along_worst_axis_1e-16_ohm_m2": 43.8}, "ground_state": {"method": "r²SCAN", "program": "dft", "energy_above_hull_meV_per_atom": 65, "magnetic_order": "none"}, "notes_on_the_results": {"notes": ["The plasma frequency is 3.61 eV along b, 2.35 at 5° from the normal to the bc plane and 2.14 at 5° from c, with a root mean square of 2.77. On their own k-mesh, these sums have 0.37 states per eV and atom at the Fermi level.", "The resistivity times λ is 18.6 × 10⁻¹⁶ Ω m² along b, 34.5 at 7° from the normal to the bc plane and 43.8 at 7° from c, with a harmonic mean of 28.4."]}, "run_times": {"this_property": ["r²SCAN single point with band energies, 8 runs (9 atoms, 240 k-points): from 10 s (bands at 124 k-points) to 18 s (bands at 1,118 k-points) on 16 vCPUs (AMD EPYC), summing to 1.9 min.", "BoltzTraP2, band interpolation and Boltzmann transport, 4 runs (9 atoms, 6 bands): from 3 s (314 irreducible k-points) to 25 s (2,235 irreducible k-points) on 4 vCPUs (AMD EPYC), summing to 38 s.", "Together these used 33 vCPU-minutes."]}}